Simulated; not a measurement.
{"formula": "TlBr", "space_group": "Pm-3m", "property": "sound speeds, the Debye temperature, and rough estimates of the thermal conductivity", "method": {"name": "Christoffel's equation for sound, starting from the crystal as relaxed in rVV10", "program": "VASP 6.6.1", "run_in": "rVV10", "by_quantity": ["Debye temperature, longitudinal speed of sound, transverse speed of sound: rVV10, from the elastic constants"], "in_general": "The elastic constants, from strained cells in the ground state's own method, give the speeds and the Debye temperature. Cahill's model gives the conductivity of a glass, and Slack's formula a rough one for the crystal, with no scattering calculated and the anharmonicity guessed from Poisson's ratio. In our test on 51 measured crystals, with r²SCAN's elastic constants, Slack's was typically off by a factor of 2.6, either way. The ground state's own program gives the stresses. Our own scripts fit the elastic constants to them, and apply the published formulas."}, "values": {"longitudinal_sound_speed_of_a_polycrystal_in_km/s": 2.37, "shear_sound_speed_of_a_polycrystal_in_km/s": 1.2, "Debye_mean_of_the_sound_speeds_in_km/s": 1.34, "highest_sound_speed_in_any_direction_in_km/s": 2.43, "lowest_sound_speed_in_any_direction_in_km/s": 1.14, "acoustic_impedance_of_a_polycrystal_in_MRayl": 17.4, "Debye_temperature_from_the_elastic_constants_in_K": 126, "least_lattice_thermal_conductivity_at_300_K_by_Cahill's_model_in_W/(m_K)": 0.26, "lattice_thermal_conductivity_at_300_K_by_Slack's_formula_in_W/(m_K)": 1.5}, "structure": {"cell": {"a": 4.002}, "sites": [["Tl", "1a", 0, 0, 0], ["Br", "1b", 0.5, 0.5, 0.5]], "relaxed_in": "rVV10", "starting_structure": "a measured one from the Crystallography Open Database"}, "notes_on_the_results": {"notes": ["Sound, from the elastic constants by VASP's rVV10: in a polycrystal 2.37 km/s lengthwise and 1.20 in shear, from a bulk modulus of 27.1 GPa, a shear modulus of 10.6 GPa and a density of 7.37 g/cm³. Its acoustic impedance is 17.4 MRayl.", "The three waves' speeds in km/s are 2.43, 1.14 and 1.14 along a. Over all directions they range from 1.14 to 2.43.", "Debye temperature: 126 K, from a mean speed of 1.34 km/s, which is over the single crystal's directions and weights the slowest waves most.", "Cahill's model gives 0.26 W/(m K) at 300 K for the conductivity that its lattice would have as a glass, which is roughly the least that it could have.", "Slack's formula gives 1.5 W/(m K) at 300 K, for 2 atoms in the primitive cell and a Grüneisen parameter of 1.96, which is only guessed from Poisson's ratio, 0.33. No scattering of phonons was calculated."]}, "run_times": {"this_calculation": ["The learned potential PET-OMat, finite-difference Hessian to precondition DFT's relaxation, 2 runs (2 atoms): 1 s each on 4 vCPUs (AMD EPYC).", "VASP, rVV10 relaxation in a fixed cell for the elastic constants, 2 runs (2 atoms, 7×7×7 k-mesh, 1 step): 15 to 42 s each on 16 vCPUs (AMD EPYC).", "Together these used 15 vCPU-minutes."]}}